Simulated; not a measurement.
{"formula": "TiPd2Bi", "space_group": "P4/mmm", "property": "relaxed structure and formation energy", "method": {"name": "r²SCAN", "program": "dft", "known_error": "On compounds other than oxides and halides in our tests, it missed measured formation enthalpies by 0.06 eV per atom and volumes by 1.6% on average. Its competing phases and elements may have used any of our builds. Put on one zero, their energies agreed within 0.13 meV per atom in nine of ten, but about one magnetic run in fifty ended in another state."}, "notes": ["A learned potential took the relaxation's first steps, and DFT finished it. No distortion of lower symmetry was looked for, except any that an order of spins or orbitals brings, so the crystal may be unstable against one.", "The values with spin–orbit coupling rest on a further run, with no atom moved. All the others leave it out. In our tests on four compounds of Pb, formation energies lay 0.12 eV per atom below measured enthalpies on average without the coupling, and 0.03 below with it.", "The hull is built from a list of measured and predicted phases of these elements, in the same method. Most of those were relaxed by a learned potential and then loosely by DFT, which in a few left the potential's cell as it was.", "In our tests the cohesive energies of 22 transition metals missed by 0.4 eV per atom on average, and a compound carries its elements' errors in proportion.", "Without spin–orbit coupling, which lowers free atoms of Tl, Pb, Bi and Po, the cohesive energy is too high.", "The states at the Fermi level are averaged over about 0.1 eV.", "The formation energy is relative to ω-Ti (lower in r²SCAN than its usual form), fcc Pd (ferromagnetic in r²SCAN, unlike the real metal; the moments lower that metal by about 10 meV per Pd atom) and rhombohedral Bi.", "Our list of phases has no other structure of this formula, so none was compared."], "structure": {"cell": {"a": 3.384, "c": 6.409}, "sites": [["Ti", "1a", 0, 0, 0], ["Pd", "2h", 0.5, 0.5, 0.2079], ["Bi", "1b", 0, 0, 0.5]], "relaxed_in": "r²SCAN", "before_relaxation": {"source": "a calculated one from the Alexandria database", "space_group": "P4/mmm", "cell": {"a": 3.384, "c": 6.57}, "sites": [["Ti", "1a", 0, 0, 0], ["Pd", "2h", 0.5, 0.5, 0.2053], ["Bi", "1b", 0, 0, 0.5]]}}, "values": {"formation_energy_eV_per_atom": -0.41, "energy_above_hull_meV_per_atom": 77, "cohesive_energy_eV_per_atom": 4.2, "band_gap_eV": 0.0, "states_at_fermi_level_per_eV_per_atom": 0.55, "unenhanced_sommerfeld_coefficient_mJ_per_K2_per_mol_of_atoms": 1.3, "density_g_per_cm3": 10.63, "volume_Å3_per_atom": 18.35, "magnetic_order": "none", "formation_energy_with_spin_orbit_eV_per_atom": -0.375, "band_gap_with_spin_orbit_eV": 0.0, "states_at_fermi_level_with_spin_orbit_per_eV_per_atom": 0.55, "dimensions_of_bonding": 3, "is_polar": false, "nearest_neighbours_Å": {"Pd–Pd": 2.66, "Ti–Pd": 2.74, "Pd–Bi": 3.04}, "neighbours": {"Ti": "8 Pd at 2.74 Å, 2 Bi at 3.20 Å and 4 Ti at 3.38 Å", "Pd": "1 Pd at 2.66 Å, 4 Ti at 2.74 Å and 4 Bi at 3.04 Å", "Bi": "8 Pd at 3.04 Å, 2 Ti at 3.20 Å and 4 Bi at 3.38 Å"}, "lowest_mixture_of_other_formulas": [{"formula": "TiPd2", "space_group": "Immm", "share_of_atoms": 0.75, "formation_energy_eV_per_atom": -0.649, "structure_is_from": "the Materials Project"}, {"formula": "Bi", "share_of_atoms": 0.25}], "energy_above_that_mixture_meV_per_atom": 77}, "notes_on_the_results": {"notes": ["No lower state came from starting with parallel or opposed spins."]}, "run_times": {"relaxation_and_ground_state": ["The learned potential PET-MAD, first guess at the structure, which DFT may not use (4 atoms): 11 s on 4 vCPUs (AMD EPYC).", "r²SCAN single point, 11 runs: from 5 s (4 atoms, 512 k-points, light settings) to 19 s (8 atoms, 256 k-points, spin-polarised, light settings) on 4 vCPUs (AMD EPYC), summing to 1.8 min.", "r²SCAN relaxation (4 atoms, 486 k-points, 6 steps): 12 s on 4 vCPUs (AMD EPYC).", "r²SCAN relaxation (4 atoms, 2,744 k-points, 6 steps): 16 s on 16 vCPUs (AMD EPYC).", "r²SCAN single point with band energies (4 atoms, 576 k-points, bands at 269 k-points): 13 s on 4 vCPUs (AMD EPYC).", "r²SCAN single point with density of states (4 atoms, 2,000 k-points): 14 s on 4 vCPUs (AMD EPYC).", "r²SCAN+SOC single point with density of states (4 atoms, 2,000 k-points): 18 s on 16 vCPUs (AMD EPYC).", "Together these used 20 vCPU-minutes."]}}